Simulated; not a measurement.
{"material": "amorphous Si₅₀La₃₀Hf₂₀ oxide", "nominal_atomic_percent": {"Hf": 7.02, "La": 10.53, "O": 64.91, "Si": 17.54}, "how_its_cells_were_made": "The learned potential PET-MAD-S 1.6 cooled 6 melts of about 98 atoms (starting temperature 3900 to 4400 K) at 86 to 98 K/ps, with its pressure corrected to DFT's, to 45% of their starting temperature, and then to 300 K in a few ps. VASP, in r²SCAN+rVV10 without spin, then relaxed each glass's atoms and volume at 0 K. Springs kept the hot anions from pairing. So fast a quench leaves more disorder than a real glass has, and the composition may really crystallise or unmix.", "cell": "Number 1 of 6. One cell's values scatter about the glass's.", "atoms_in_the_cell": {"Hf": 7, "La": 10, "O": 63, "Si": 17}, "structure": {"method": "A learned potential's quench, last relaxed in r²SCAN+rVV10 by our DFT code.", "cubic_cell_side_angstrom": 11.054, "positions_angstrom": {"Hf": [[1.86, 1.29, 0.33], [5.93, 1.83, 0.29], [6.46, 5.48, 0.35], [9.54, 1.82, 1.1], [10.47, 8.42, 4.15], [3.89, 7.35, 1.14], [7.33, 3.06, 3.03]], "La": [[9.53, 3.36, 5.75], [0.75, 4.21, 2.75], [1.09, 0.06, 6.21], [6.24, 1.54, 6.85], [4.52, 4.77, 8.58], [7.51, 6.84, 3.22], [9.27, 10.37, 9.0], [5.13, 8.7, 8.92], [0.35, 8.21, 0.96], [3.84, 1.65, 3.65]], "O": [[1.22, 5.78, 9.05], [7.08, 4.51, 9.66], [2.88, 8.92, 8.93], [10.38, 1.37, 7.82], [8.07, 3.05, 7.55], [10.66, 1.34, 4.78], [9.66, 7.64, 2.57], [0.53, 6.21, 6.65], [5.72, 1.92, 2.28], [0.41, 9.83, 8.26], [7.67, 4.72, 4.8], [8.04, 6.66, 0.35], [2.43, 1.93, 5.87], [0.42, 2.19, 1.45], [7.75, 10.09, 6.95], [2.43, 0.38, 8.43], [2.64, 10.52, 4.37], [2.49, 0.2, 1.96], [6.95, 1.9, 9.5], [6.34, 11.02, 0.48], [4.3, 2.41, 8.13], [4.64, 8.56, 5.1], [5.05, 11.04, 8.36], [5.42, 6.03, 4.88], [5.65, 6.88, 1.85], [4.96, 6.43, 10.4], [5.8, 4.22, 6.82], [0.57, 6.65, 4.07], [2.7, 8.57, 2.29], [3.86, 1.28, 10.48], [0.52, 9.67, 2.94], [6.94, 4.8, 2.21], [0.94, 2.29, 9.83], [5.27, 9.9, 2.77], [9.42, 3.35, 2.97], [9.62, 8.71, 10.8], [5.29, 0.16, 5.1], [3.33, 5.4, 1.77], [8.9, 7.92, 5.44], [2.88, 3.81, 4.2], [4.8, 9.01, 0.35], [1.42, 10.41, 10.68], [10.94, 3.88, 7.88], [6.98, 9.21, 4.5], [2.9, 2.8, 1.51], [2.24, 7.11, 10.96], [9.36, 10.24, 4.82], [2.71, 4.46, 10.52], [0.45, 5.49, 0.67], [0.91, 8.59, 5.61], [2.38, 4.36, 7.03], [9.42, 3.04, 9.81], [9.09, 0.57, 2.58], [4.75, 6.93, 7.28], [0.61, 3.91, 5.19], [5.04, 3.82, 0.25], [2.88, 6.68, 5.43], [7.34, 8.76, 9.76], [7.7, 2.64, 0.95], [8.05, 1.61, 4.76], [5.71, 3.2, 4.5], [9.71, 0.51, 10.79], [7.37, 8.88, 1.39]], "Si": [[9.31, 0.74, 4.16], [2.16, 9.99, 2.93], [8.16, 9.36, 5.61], [7.89, 3.19, 9.15], [2.13, 3.48, 5.58], [1.77, 10.03, 9.13], [1.0, 5.05, 7.65], [5.94, 9.7, 1.27], [3.55, 4.11, 0.86], [5.44, 9.79, 4.4], [6.1, 4.56, 5.3], [1.32, 7.02, 5.48], [4.43, 7.06, 5.71], [3.9, 1.02, 8.84], [10.73, 2.53, 8.88], [1.59, 5.67, 10.61], [8.1, 8.24, 0.03]]}}, "density": {"method": "The volume that VASP's r²SCAN+rVV10 gave after the learned potential's quench.", "known_error": "It was 4% from the measured density (root mean square) in 45 oxide glasses and dense films.", "g_per_cm3": 5.07}, "thermal_conductivity": {"method": "Calculated by the harmonic theory of Allen and Feldman, in r²SCAN+rVV10 without spin, by our plane-wave PAW DFT code. That relaxed the cell's atoms again at its volume, to 0.003 eV/Å, and found its force constants by perturbation theory, at 500 eV and Γ. They were interpolated to 4×4×4 wavevectors, with the long-ranged forces of the Born charges. A mode's diffusivity sums its couplings to the others by the heat flux, and we gave that sum's delta function a Gaussian's standard deviation of 1.3 meV, which is four spacings of the lower half of the modes. The modes have Bose–Einstein statistics, and the structure is frozen at every temperature. Anharmonicity, the long free paths of sound waves, any electrons' heat and a film's interfaces are left out.", "known_error": "It usually reads low, and it failed its check on films. For about 55 bulk oxide glasses at room temperature, it gave a median 0.8 of the measured value, and 0.65 to 1.1 for eight in ten. About a quarter of those were measured as diffusivities, which we multiplied by our own heat capacities. For 19 oxide and nitride films the median was 0.8 too, but that range was 0.5 to 1.6, and it predicted the changes between one laboratory's films no better than assuming none. In–Zn and In–Ga–Zn oxides read 0.45 to 0.75, and no oxide of Hf or Zr could be checked. Other temperatures are nearly unchecked, and the cold values can be much lower still, as Si₃N₄'s was at 100 K.", "at_300_k_w_per_m_k": 0.6, "along_x_y_and_z_at_300_k_w_per_m_k": [0.618, 0.574, 0.609], "by_temperature_w_per_m_k": {"100 K": 0.33, "150 K": 0.436, "200 K": 0.509, "250 K": 0.561, "300 K": 0.6, "400 K": 0.652, "500 K": 0.683, "600 K": 0.704}}, "dielectric_response": {"method": "Perturbation theory in r²SCAN+rVV10 by our DFT code, on a shifted 2×2×2 mesh, with the ions' part from the harmonic modes at Γ. One soft mode can dominate that part in a cell.", "known_error": "These weren't themselves checked against measurements. In 356 oxide cells both constants were a median 2% above those of a method in VASP, whose static constant erred by about 25% against measured oxides. That one was 1.6 to 1.8 times too high for five of nine films with much La or Zr, and only 0.4 to 0.6 of the four highest measured constants, those of Nb₂O₅, SrTa₂O₆, LaLuO₃ and a bismuth borate.", "electronic_dielectric_constant": 3.21, "static_dielectric_constant": 13.1, "mean_born_charges_e": {"Hf": 4.64, "La": 4.08, "O": -2.05, "Si": 3.29}}, "run_times": ["r²SCAN+rVV10 relaxation, perturbation theory with a field and Allen–Feldman sums in our DFT code (97 atoms): 607 s on 16 vCPUs (AMD EPYC)."]}